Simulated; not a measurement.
{"conductor": "Cu (fcc)", "boundary": "Σ3 (112)[1-10] symmetric tilt boundary", "disorientation_deg": 60.0, "guest": "Ag", "series": ["The resistance that guests add to the Σ3 (112)[1-10] symmetric tilt boundary of Cu (fcc)", "The resistance that Ag adds to conductors' grain boundaries"], "method": "Landauer transmission at zero bias between two semi-infinite perfect crystals, from plane-wave PAW DFT in our DFT code, in r²SCAN, PBEsol and LAK (the meta-GGA of Lebeda, Aschebrock and Kümmel), all on one structure. The junction's potential comes from a slab of 79 atoms, with about 15 Å or more of each crystal, k-points that span 38 Å or more, a Gaussian smearing of 0.1 eV and no search for lower electronic states. Each crystal's potential comes from a bulk run of its own. The plane waves fade out smoothly around 450 eV in r²SCAN, 360 eV in PBEsol and 570 eV in LAK. The conductance per area, G, is averaged over the electrons' energies at 300 K, with the atoms at rest, and is summed over 2,917 inequivalent k-points in r²SCAN, which the program refined. With G₁ and G₂ the perfect crystals' ballistic conductances, the specific resistance is 1/G − (1/G₁ + 1/G₂)/2, a formula that takes the arriving electrons' directions to be randomised. 1 fΩ m² is 10⁻¹⁵ Ω m². Those sizes and methods are of the cell with 6.39 guests per nm². The clean boundary has the same cutoffs, in its own repeat.", "structure_found_by": "The clean boundary is flat, ordered and at 0 K. 1,000 trials on interatomic potentials, ranked by the learned potential PET-MAD, proposed its forms. r²SCAN relaxed the best in a periodic bicrystal, whose boundaries are about 21 Å apart, and this is the lowest that ended soundly, or the simplest that ties with it. It was then set between two perfect crystals at r²SCAN's lattice, which were held at the offset of that bicrystal's grains, and r²SCAN relaxed the 27 Å between them again, in a slab with about 7 Å or more of each. At 1.6 guests per nm², a learned potential proposed the guest's sites, r²SCAN relaxed 7 of them, and the lowest sound one was taken. Each denser cell starts from that site in a smaller repeat, with no new search, so it needn't be the lowest form at its coverage, and whether it would form wasn't calculated. Every cell was relaxed as a bicrystal with guests at one of its two boundaries, whose grains could part and slide, and then between perfect crystals as the clean one was. The guests are an ordered array, and not a random one. The dilute guest had no moment over 0.1 μB, so no cell has spin.", "tests": "On 15 ordered grain boundaries in 11 conductors, 25 Å of each crystal in the slab changed the resistance by at most 0.5%. Relaxing a region about 10 Å thicker around each of those boundaries changed its resistance by at most 2%. As a second code, SIESTA with TBtrans repeated 200 of our smaller ordered boundaries in PBEsol, on the same structures and by the same formula. Of those, 95 had a guest, and 183 were drawn at random. It gave no result on 2 more. Our DFT code's whole resistance differed from SIESTA's by a median 1.3%, and by at most 20%. In seven null tests, in which the guest was the host's own atom in a shaken supercell, the resistance came within 1.5% of the clean boundary's, and our margin for a real change is twice that. Without the refined run, what the guests add in the main method moved by a median 0.2% of the clean boundary's resistance, and by at most 3%, in 51 cells of 19 cases. A null test at copper's coherent twin was then 3.6% off, so without that run the margin is 7% at a boundary that reflects under a tenth.", "lab_check": "We found no usable measurement of what a known amount of an impurity adds to a boundary's resistance. On elemental metals' clean boundaries this method missed its lab check, as in earlier studies, since real polycrystals resisted up to several times as much.", "the_dilute_site": {"about": "In r²SCAN, PBEsol and RPBE, on r²SCAN's structures, scaled to each method's lattice, at a fixed length and at 0 K. A negative energy favours the boundary over the guest's lowest site in the bulk. In 20 tests, twice the area moved such an energy by about 0.04 eV on average (3 to 6% of the mean size), and by 0.2 eV at most. The lab check above isn't of these energies.", "sort": "in place of Cu", "distance_from_the_boundary's_plane_A": 0.93, "segregation_energy_eV": {"r²SCAN": -0.27, "PBEsol": -0.24, "RPBE": -0.23}}, "by_coverage": [{"guests_per_nm2": 1.6, "guests'_spacing_along_their_rows_and_between_those_A": [8.0, 7.8], "doubts": ["Some of these results are doubtful; see the notes after them."], "results": {"r²SCAN": {"specific_resistance_fOhm_m2": 0.126, "conductance_per_fOhm_m2": 0.987, "perfect_crystal's_ballistic_conductance_per_fOhm_m2": 1.13, "percent_of_channels_reflected": 12.4, "program's_estimate_of_the_k_sum's_error_in_the_conductance_percent": 0.3}, "PBEsol": {"specific_resistance_fOhm_m2": 0.124, "conductance_per_fOhm_m2": 0.9895, "perfect_crystal's_ballistic_conductance_per_fOhm_m2": 1.13, "percent_of_channels_reflected": 12.3, "program's_estimate_of_the_k_sum's_error_in_the_conductance_percent": 0.3}, "LAK": {"specific_resistance_fOhm_m2": 0.132, "conductance_per_fOhm_m2": 0.9798, "perfect_crystal's_ballistic_conductance_per_fOhm_m2": 1.12, "percent_of_channels_reflected": 12.9, "program's_estimate_of_the_k_sum's_error_in_the_conductance_percent": 0.4}}, "clean_boundary's_specific_resistance_fOhm_m2": {"r²SCAN": 0.105, "PBEsol": 0.104, "LAK": 0.109}, "added_resistance_fOhm_m2": {"r²SCAN": 0.021, "PBEsol": 0.02, "LAK": 0.022}, "added_as_percent_of_the_clean": {"r²SCAN": 20, "PBEsol": 19, "LAK": 21}, "agreement": "All 3 methods with a value have it raise the resistance, by 19% to 21%.", "in_r²SCAN": {"guest's_neighbours_within_1.25_times_its_shortest_bonds_A": {"Cu": [2.54, 2.56, 2.56, 2.59, 2.59, 2.62, 2.62, 2.68, 2.82, 2.82, 2.93, 2.93, 2.94]}, "widening_over_the_clean_boundary_A": 0.12, "grains'_slide_from_the_start_A": 0.18, "largest_change_in_a_distance_under_3.5_A_from_the_start_A": 0.07, "guest's_Bader_charge_e": -0.1}, "notes_on_the_results": {"doubts": ["In r²SCAN and PBEsol and LAK this cell or the clean one lacks the second, refined self-consistent run, so their difference is less sure."]}}, {"guests_per_nm2": 3.19, "guests'_spacing_along_their_rows_and_between_those_A": [5.1, 6.2], "doubts": ["Some of these results are doubtful; see the notes after them."], "results": {"r²SCAN": {"specific_resistance_fOhm_m2": 0.144, "conductance_per_fOhm_m2": 0.9695, "perfect_crystal's_ballistic_conductance_per_fOhm_m2": 1.13, "percent_of_channels_reflected": 14.0, "program's_estimate_of_the_k_sum's_error_in_the_conductance_percent": 0.3}, "PBEsol": {"specific_resistance_fOhm_m2": 0.141, "conductance_per_fOhm_m2": 0.9732, "perfect_crystal's_ballistic_conductance_per_fOhm_m2": 1.13, "percent_of_channels_reflected": 13.8, "program's_estimate_of_the_k_sum's_error_in_the_conductance_percent": 0.3}, "LAK": {"specific_resistance_fOhm_m2": 0.152, "conductance_per_fOhm_m2": 0.9611, "perfect_crystal's_ballistic_conductance_per_fOhm_m2": 1.13, "percent_of_channels_reflected": 14.6, "program's_estimate_of_the_k_sum's_error_in_the_conductance_percent": 0.2}}, "clean_boundary's_specific_resistance_fOhm_m2": {"r²SCAN": 0.105, "PBEsol": 0.104, "LAK": 0.109}, "added_resistance_fOhm_m2": {"r²SCAN": 0.039, "PBEsol": 0.037, "LAK": 0.043}, "added_as_percent_of_the_clean": {"r²SCAN": 37, "PBEsol": 36, "LAK": 39}, "agreement": "All 3 methods with a value have it raise the resistance, by 36% to 39%.", "in_r²SCAN": {"guest's_neighbours_within_1.25_times_its_shortest_bonds_A": {"Cu": [2.52, 2.55, 2.55, 2.56, 2.56, 2.62, 2.62, 2.7, 2.89, 2.89, 2.94, 2.96, 2.96]}, "widening_over_the_clean_boundary_A": 0.19, "grains'_slide_from_the_start_A": 0.35, "largest_change_in_a_distance_under_3.5_A_from_the_start_A": 0.36, "guest's_Bader_charge_e": -0.09}, "notes_on_the_results": {"doubts": ["In r²SCAN and PBEsol and LAK this cell or the clean one lacks the second, refined self-consistent run, so their difference is less sure."]}}, {"guests_per_nm2": 6.39, "guests'_spacing_along_their_rows_and_between_those_A": [2.5, 6.2], "doubts": ["Some of these results are doubtful; see the notes after them."], "results": {"r²SCAN": {"specific_resistance_fOhm_m2": 0.163, "conductance_per_fOhm_m2": 0.9523, "perfect_crystal's_ballistic_conductance_per_fOhm_m2": 1.13, "percent_of_channels_reflected": 15.5, "program's_estimate_of_the_k_sum's_error_in_the_conductance_percent": 0.3}, "PBEsol": {"specific_resistance_fOhm_m2": 0.158, "conductance_per_fOhm_m2": 0.9582, "perfect_crystal's_ballistic_conductance_per_fOhm_m2": 1.13, "percent_of_channels_reflected": 15.1, "program's_estimate_of_the_k_sum's_error_in_the_conductance_percent": 0.2}, "LAK": {"specific_resistance_fOhm_m2": 0.174, "conductance_per_fOhm_m2": 0.9412, "perfect_crystal's_ballistic_conductance_per_fOhm_m2": 1.13, "percent_of_channels_reflected": 16.4, "program's_estimate_of_the_k_sum's_error_in_the_conductance_percent": 0.2}}, "clean_boundary's_specific_resistance_fOhm_m2": {"r²SCAN": 0.105, "PBEsol": 0.104, "LAK": 0.109}, "added_resistance_fOhm_m2": {"r²SCAN": 0.058, "PBEsol": 0.054, "LAK": 0.065}, "added_as_percent_of_the_clean": {"r²SCAN": 55, "PBEsol": 52, "LAK": 59}, "agreement": "All 3 methods with a value have it raise the resistance, by 52% to 59%.", "in_r²SCAN": {"guest's_neighbours_within_1.25_times_its_shortest_bonds_A": {"Ag": [2.53, 2.53], "Cu": [2.54, 2.58, 2.58, 2.65, 2.65, 2.78, 2.8, 2.84, 2.84, 3.12, 3.12]}, "widening_over_the_clean_boundary_A": 0.29, "grains'_slide_from_the_start_A": 0.43, "largest_change_in_a_distance_under_3.5_A_from_the_start_A": 0.32, "guest's_Bader_charge_e": -0.06}, "notes_on_the_results": {"doubts": ["From its start at the searched site the grains slid by 0.4 Å, and neighbours' distances changed by up to 0.3 Å. So the boundary has changed its form, and the added resistance includes that.", "In r²SCAN and PBEsol and LAK this cell or the clean one lacks the second, refined self-consistent run, so their difference is less sure."]}}], "the_boundary": {"about": "In r²SCAN, for the clean boundary in the periodic bicrystal. A bond joins atoms within 3.05 Å. An atom is disturbed if its neighbours lie, as a root mean square, over a tenth of the shortest bond from their places in either grain.", "lattice_constants_A": [3.576, 3.576, 3.576], "energy_J_m2": 0.663, "excess_volume_A3_per_A2": 0.1, "repeat's_area_A2": 15.7, "the_boundary's_plane_is": "no mirror or glide plane", "disturbed_atoms_per_nm2": 57.5, "net_bonds_missing_per_nm2": 6.4, "shortest_distances_A": {"bicrystal": {"Cu–Cu": 2.41}, "bulk": {"Cu–Cu": 2.53}}}, "structure_at_6.39_guests_per_nm2": {"guest's_place_among_the_atoms_between_counted_from_0": 20, "repeat_in_the_plane_A": [[2.5284, 0.0, 0.0], [0.0, 6.1932, 0.0]], "lower_crystal": {"fills_the_heights_below_A": 7.475, "vectors_A": [[-2.5284, 0.0, 0.0], [0.0, -6.1932, 0.0], [1.2642, -2.0644, 0.7299]], "atoms_A": [["Cu", -0.002, 2.601, 10.759]]}, "atoms_between_A": [["Cu", -0.002, 4.667, 7.838], ["Cu", 1.262, 2.605, 8.569], ["Cu", -0.002, 0.542, 9.296], ["Cu", 1.262, 4.671, 10.024], ["Cu", -0.002, 2.609, 10.757], ["Cu", 1.262, 0.548, 11.484], ["Cu", -0.002, 4.677, 12.206], ["Cu", 1.262, 2.615, 12.95], ["Cu", -0.002, 0.554, 13.668], ["Cu", 1.262, 4.683, 14.387], ["Cu", -0.002, 2.621, 15.151], ["Cu", 1.262, 0.563, 15.85], ["Cu", -0.002, 4.69, 16.562], ["Cu", 1.262, 2.628, 17.362], ["Cu", -0.002, 0.574, 18.021], ["Cu", 1.262, 4.687, 18.728], ["Cu", -0.002, 2.648, 19.628], ["Cu", 1.262, 0.527, 20.155], ["Cu", 1.262, 4.3, 21.108], ["Cu", -0.002, 6.082, 22.163], ["Ag", 1.263, 2.126, 22.43], ["Cu", -0.001, 4.166, 23.562], ["Cu", 1.263, 0.047, 24.31], ["Cu", -0.001, 2.11, 24.97], ["Cu", 1.263, 4.169, 25.741], ["Cu", -0.001, 0.046, 26.473], ["Cu", 1.263, 2.109, 27.175], ["Cu", -0.001, 4.17, 27.926], ["Cu", 1.263, 0.042, 28.652], ["Cu", -0.001, 2.104, 29.371], ["Cu", 1.263, 4.166, 30.109], ["Cu", -0.001, 0.038, 30.838], ["Cu", 1.263, 2.101, 31.563], ["Cu", -0.001, 4.164, 32.294], ["Cu", 1.263, 0.036, 33.025], ["Cu", -0.001, 2.099, 33.751], ["Cu", 1.263, 4.162, 34.481]], "upper_crystal": {"fills_the_heights_above_A": 34.846, "vectors_A": [[2.5284, 0.0, 0.0], [0.0, 6.1932, 0.0], [-1.2642, 2.0644, 0.7299]], "atoms_A": [["Cu", -0.001, 4.161, 32.291]]}}, "run_times": ["r²SCAN relaxation between two leads, in our DFT code (57 atoms): 13 s on one H200.", "r²SCAN relaxation of a bicrystal and its third vector, in our DFT code, 4 runs (116 to 232 atoms): 184 to 729 s each on 32 vCPUs (AMD EPYC, Intel Xeon).", "r²SCAN relaxation between two leads, in our DFT code, 3 runs (57 to 228 atoms): 56 to 721 s each on 32 vCPUs (AMD EPYC, AMD EPYC 9755, Intel Xeon).", "r²SCAN transmission in our DFT code (316 atoms): 485 s on one H100.", "PBEsol transmission in our DFT code, 2 runs (79 to 316 atoms): 60 to 495 s each on one H100.", "LAK transmission in our DFT code (316 atoms): 732 s on one H100.", "r²SCAN transmission in our DFT code, 3 runs (79 to 158 atoms): 612 to 3,436 s each on 32 vCPUs (AMD EPYC, AMD EPYC 9755).", "LAK transmission in our DFT code, 3 runs (79 to 158 atoms): 373 to 3,212 s each on 32 vCPUs (AMD EPYC, AMD EPYC 9755, Intel Xeon).", "PBEsol transmission in our DFT code, 2 runs (79 to 158 atoms): 935 to 3,795 s each on 32 vCPUs (AMD EPYC, AMD EPYC 9755).", "r²SCAN relaxation of a bicrystal and its third vector, in our DFT code, 2 runs (58 atoms): 71 to 159 s each on 16 vCPUs (AMD EPYC, Intel Xeon)."]}